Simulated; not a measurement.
{"formula": "Ag3PO4", "space_group": "C2/c", "property": "relaxed structure and formation energy", "method": {"name": "r²SCAN", "program": "dft", "known_error": "On oxides and halides in our tests, it missed measured formation enthalpies by 0.07 eV per atom and volumes by 1% on average. Its competing phases and elements may have used any of our builds. Put on one zero, their energies agreed within 0.13 meV per atom in nine of ten, but about one magnetic run in fifty ended in another state."}, "notes": ["A learned potential took the relaxation's first steps, and DFT finished it. No distortion of lower symmetry was looked for, except any that an order of spins or orbitals brings, so the crystal may be unstable against one.", "The hull is built from a list of measured and predicted phases of these elements, in the same method. Most of those were relaxed by a learned potential and then loosely by DFT, which in a few left the potential's cell as it was.", "In our tests the cohesive energies of 22 transition metals missed by 0.4 eV per atom on average, and a compound carries its elements' errors in proportion.", "A label such as Ag1 counts that element's sites, in the structure's order.", "The formation energy is relative to fcc Ag, black P (measured enthalpies usually start from red P or else from white P, which lies higher) and O₂ molecules.", "r²SCAN puts Cu's and Ag's filled d levels too high, so such a compound's gap is typically 0.8 to 1.5 eV too narrow, and can close."], "structure": {"cell": {"a": 9.996, "b": 4.942, "c": 9.988, "beta": 116.16}, "sites": [["Ag", "4a", 0, 0, 0], ["Ag", "8f", 0.2369, 0.447, 0.0955], ["P", "4e", 0, 0.5084, 0.25], ["O", "8f", 0.084, 0.3278, 0.389], ["O", "8f", 0.1124, 0.312, 0.7224]], "relaxed_in": "r²SCAN", "before_relaxation": {"source": "a guess, made by putting other elements into another crystal's structure, and relaxing or resizing it with learned potentials", "space_group": "C2/c", "cell": {"a": 9.922, "b": 4.957, "c": 9.962, "beta": 115.16}, "sites": [["Ag", "4a", 0, 0, 0], ["Ag", "8f", 0.2388, 0.448, 0.0951], ["P", "4e", 0, 0.5269, 0.25], ["O", "8f", 0.0893, 0.3479, 0.3857], ["O", "8f", 0.1084, 0.2909, 0.7142]]}}, "values": {"formation_energy_eV_per_atom": -1.234, "energy_above_hull_meV_per_atom": 0, "cohesive_energy_eV_per_atom": 4.15, "band_gap_eV": 0.76, "gap_is_direct": false, "least_direct_gap_eV": 1.32, "density_g_per_cm3": 6.28, "volume_Å3_per_atom": 13.84, "magnetic_order": "none", "dimensions_of_bonding": 3, "is_polar": false, "nearest_neighbours_Å": {"P–O": 1.55, "Ag–O": 2.19}, "neighbours": {"Ag1": "4 O (2 at 2.32 and 2 at 2.52 Å) and 4 Ag (2 at 3.07 and 2 at 3.18 Å) [AgO₄ square, angles 83 to 97°]", "Ag2": "4 O at 2.19 to 2.55 Å and 3 Ag (1 at 2.82, 1 at 3.07 and 1 at 3.18 Å) [AgO₄, with angles of 82 to 173°]", "P": "4 O at 1.55 Å", "O1": "1 P at 1.55 Å and 3 Ag (1 at 2.25, 1 at 2.32 and 1 at 2.55 Å)", "O2": "1 P at 1.55 Å and 3 Ag (1 at 2.19, 1 at 2.44 and 1 at 2.52 Å)"}, "lowest_mixture_of_other_formulas": [{"formula": "Ag2PO4", "space_group": "Fddd", "share_of_atoms": 0.875, "formation_energy_eV_per_atom": -1.335, "structure_is_by_analogy": true}, {"formula": "Ag", "share_of_atoms": 0.125}], "energy_above_that_mixture_meV_per_atom": -66}, "measured": ["Measured on Ag3PO4 (P-43n): density 6.37 g/cm³.", "Measured on Ag3PO4 (cubic, P-43n): density 6.37 g/cm³ (298 K).", "Measured on Ag3PO4 (P-43n): formation enthalpy -988.31 kJ/mol.", "Measured on Ag3PO4 (P-43n): formation enthalpy -1005 kJ/mol (298 K).", "Measured on Ag3PO4 (P-43n): volume 13.68 Å³/atom (diffraction)."], "notes_on_the_results": {"notes": ["Through its 4 O, each Ag shares edges with 2 Ag, and corners with 4 Ag (Ag–O–Ag 81 to 113°) and 4 P. Through its 4 O, P shares corners with 12 Ag.", "Another structure of this formula, one from the Materials Project in space group R3c, lies 10 meV per atom above the crystal.", "Another structure of this formula, a measured one (COD 1007043) in space group P-43n, lies 12 meV per atom above the crystal.", "No lower state came from starting with parallel or opposed spins.", "The band gap is indirect, from a point near k = (0, 0.58, 0) to Γ. The least direct gap lies at Γ. Here k is in the reciprocal axes of the conventional cell."]}, "run_times": {"relaxation_and_ground_state": ["The learned potential PET-MAD, first guess at the structure, which DFT may not use (16 atoms): 12 s on 4 vCPUs (AMD EPYC).", "r²SCAN single point, 2 runs (16 atoms): 9 s (64 k-points, light settings) and 18 s (50 k-points, spin-polarised) on 4 vCPUs (AMD EPYC).", "r²SCAN single point, 3 runs (16 atoms): from 6 s (64 k-points, spin-polarised, light settings) to 11 s (192 k-points) on 16 vCPUs (AMD EPYC), summing to 25 s.", "r²SCAN relaxation (16 atoms, 98 k-points, 8 steps): 11 s on 16 vCPUs (AMD EPYC).", "r²SCAN single point with band energies (16 atoms, 120 k-points, bands at 170 k-points): 14 s on 16 vCPUs (AMD EPYC).", "r²SCAN single point with band energies (16 atoms, 120 k-points, bands at 15 k-points): 14 s on 4 vCPUs (AMD EPYC).", "Together these used 17 vCPU-minutes."]}}